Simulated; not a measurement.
{"property": "XPS core-level shifts at a defect", "host": "silicon", "formula": "Si", "space_group": "Fd-3m", "defect": "Au on a site of Si next to an interstitial F", "symbol": "Au_Si–F_i(+2)", "charge": 2, "series": ["Core-level shifts of F in silicon"], "method": "Every value is calculated by DFT, and not measured, in the plane-wave PAW program VASP 6.6.1. The cell has 216 sites, on a lattice from r²SCAN in our DFT code, with one mean-value k-point, a cutoff of 410 eV and the PAW files Au, F and Si_GW. The start is the lowest state of this charge in an earlier search of many sites, shapes and spins, in r²SCAN and HSE06. Its relaxation is in the meta-GGA r²SCAN, as a closed shell. That state's bonds, charges and core levels are used to choose at most three atoms, within 5.5 Å of the defect. On that structure, r²SCAN, the screened hybrid HSE06 and the GGA PBEsol give each one's binding energy as the difference of two total energies (ΔSCF), without and with a whole core hole. Its electron leaves the cell, the valence electrons relax, and the atoms and the other core electrons are held. The hole has no spin, and there is no spin–orbit coupling. Such an energy holds a constant of the PAW file, so only its shift is given, from a reference in the same supercell. Our own code aligns each cell with the perfect one by its far atoms' core levels, and takes out the potential of a charged defect's images, as Kumagai and Oba's point charges (Phys. Rev. B 89, 195205) in the crystal's calculated static permittivity. The warm-ups start from neutral atoms' density, which in a charged cell draws a harmless warning from VASP's mixer (BRMIX).", "definitions": "A positive shift is to a higher binding energy. It's that between two peaks of one sample, with one Fermi level, in the limit of few defects. A defect that moves the Fermi level also moves all the peaks together, which isn't counted. A charged defect's own potential is counted, with no screening by free carriers or by a nearby defect of the other sign. The initial-state part is from the Kohn–Sham core level in the ground state, and the screening part is the rest, which is negative where the electrons screen the hole better than at the reference. The final state is the one that an SCF with a closed shell reached, and there are no satellites, widths or intensities. Few atoms lie beside a dilute defect, so a shift doesn't show that its peak could be seen. A small v is a vacancy.", "lab_check": "This method missed its lab check, whose mark was a mean miss of 25%. On 36 shifts of a host's atom with one or two known bonds changed, r²SCAN's mean miss was 0.63 eV, or 56% of the measured shifts' mean size (59% in HSE06 and 52% in PBEsol). Of the 34 that were measured at 0.3 eV or more, it gave 33 the right sign and 1 almost no shift, but it gave the smaller shift of Si–H in silicon the wrong sign. All are lines of O, C, Si, Ge or As, so no metal's line was checked, and none was measured at a lone defect in a bulk crystal. They are of the same bond at a surface, at an interface or in a film, where its strain, screening and charge differ. Our shift was too large in 13 of the 14 where our defect was charged (mostly O–H), and too small in 15 of the 22 where it was neutral. On 6 shifts between two forms of a guest, mostly in heavily doped or implanted samples, r²SCAN's mean miss was 2.55 eV (89%), with every sign right. Most of that miss is from two shifts in SiO₂ between forms of opposite charge, which it made about 2.5 times too large.", "known_error": "In our tests in r²SCAN, a cell about twice as large moved 35 shifts at 16 charged defects by a mean 0.02 eV (1.5% of their mean size) and at most 0.08, and 12 shifts at 6 neutral ones by a mean 0.04 eV (6%) and at most 0.15, at a deep defect in silicon. A cutoff of 600 eV with harder PAW files for the light elements moved 20 shifts by a mean 0.01 eV (0.7%). Like atoms' core levels in the perfect cells differ by up to 0.04 eV, and mostly by under 0.01, so a shift of under 0.1 eV means little. Searching 61 defects again, with three times the random moves, found a lower state at 7 of their 183 stable charges (4%).", "notes": ["Of the reference Au_Si(-1): In the search for starts, another spin was too close to this closed shell to tell which is lower.", "With one k-point, atoms that should be alike beside a deep defect in silicon can differ in their places and shifts, and the most shifted of them is the one given. ", "Au's PAW file holds its 5s and 5p shells frozen. It wasn't tested, but in our tests on gas molecules such files made W's and Pt's 4f shifts 31 and 4% larger than all-electron ΔSCF's in PySCF.", "In our tests on a few gas molecules, the frozen core of this PAW file for Si made Si 2p shifts about 10% larger than all-electron ΔSCF's in PySCF with bonds to F or Cl, and about 20% with bonds to O."], "lines": [{"line": "Au 4f", "atom": "Au1", "which": "the defect's own Au", "neighbours_in_r²SCAN": "6 Si at 2.47 to 2.83 Å and 1 F at 2.63 Å", "against": "the line of Au_Si(-1) in the same crystal", "no_value": {"r²SCAN": "With the core hole, the far atoms feel about half of the usual charge or less, by a rough test of ours. So unless a filled defect level is only polarised, the valence band may have given the defect much of an electron, leaving a hole spread over the cell, whose energy this cell can't give."}}, {"line": "F 1s", "atom": "F2", "which": "the defect's own F", "neighbours_in_r²SCAN": "1 Si at 1.63 Å", "against": "the line of F_i(+1) in the same crystal", "shift_eV": {"r²SCAN": -1.96, "HSE06": -1.94, "PBEsol": -1.89}, "agreement_between_methods": "The three methods agree on the sign. They span 0.07 eV, or 4% of their mean size.", "parts_in_r²SCAN_eV": {"initial_state": -1.99, "screening": 0.03}, "alignment_and_images_included_in_r²SCAN_eV": 0.18, "reference_sites_in_r²SCAN": [{"neighbours": "2 Si at 1.75 Å"}]}, {"line": "Si 2p", "atom": "Si6", "which": "the Si whose bonds the defect changes most, or one of several such, which is on or near a site of its own, 2.5 Å from the nearest part of the defect", "neighbours_in_r²SCAN": "3 Si at 2.34 to 2.36 Å and 1 Au at 2.47 Å", "against": "the line of Si in the perfect crystal", "no_value": {"r²SCAN": "With the core hole, the far atoms feel about half of the usual charge or less, by a rough test of ours. So unless a filled defect level is only polarised, the valence band may have given the defect much of an electron, leaving a hole spread over the cell, whose energy this cell can't give."}}], "structure_in_r²SCAN": {"shape": "One Au lies between the sites, with 6 Si at 2.47 to 2.83 Å and 1 F at 2.63 Å. One F lies between the sites, with 1 Si at 1.63 Å. A 4-fold site of Si is empty, 1.56 Å from the Au and 1.07 Å from the F. Those two atoms are 2.63 Å apart.", "largest_force_eV_per_Å": 0.03, "nearest_and_most_shifted_atoms": {"columns": "atom, x, y and z (Å from the defect's middle), and initial-state shift (eV; Au 4f, F 1s and Si 2p) from its own site in the perfect crystal, or for one of the defect's own atoms from its reference", "rows": ["Au1 0.810 0.797 -0.809 +1.09", "F2 -0.719 -0.695 0.718 -1.99", "Si3 -1.652 -1.658 1.652 +1.05", "Si4 1.406 -1.521 -1.405 +1.08", "Si5 1.411 1.397 1.509 +1.09", "Si6 -1.508 1.398 -1.411 +1.09", "Si7 2.713 -0.060 -2.712 +0.70", "Si8 2.716 2.703 0.045 +0.70", "Si9 -0.044 2.704 -2.716 +0.70", "Si10 -2.894 -0.130 2.895 +0.27", "Si11 -2.887 -2.899 0.116 +0.28", "Si12 -0.115 -2.899 2.888 +0.28", "Si13 4.064 1.283 -1.297 +0.55", "Si14 1.298 1.284 -4.063 +0.55", "Si15 1.298 4.052 -1.297 +0.55", "Si16 -0.125 2.610 2.801 +0.61", "Si17 -2.800 2.610 0.126 +0.61"]}, "references": {"Au_Si(-1)": "One Au lies on a 4-fold site of Si, with 4 Si at 2.38 to 2.39 Å.", "F_i(+1)": "One F lies between the sites, with 2 Si at 1.75 Å. Of the host's other atoms, these have drawn apart: Si–Si from 2.36 to 3.50 Å."}, "primitive_cell_Å": ["0.0000 2.7221 -2.7221", "-2.7221 -2.7221 0.0000", "0.0000 2.7221 2.7221"], "supercell_matrix": [[-3, -6, -3], [-3, 0, 3], [-3, 0, -3]], "nearest_image_Å": 16.3}, "run_times": ["r²SCAN relaxation in VASP, with core levels and a triplet's single point, 3 runs (216 to 217 atoms): 1,629 to 2,239 s each on 16 vCPUs (AMD EPYC).", "r²SCAN relaxation of the perfect cell in VASP, with core levels and Bader charges (216 atoms): 645 s on 16 vCPUs (AMD EPYC).", "r²SCAN single point in VASP, and its Bader charges in critic2 (216 atoms): 600 s on 16 vCPUs (AMD EPYC).", "r²SCAN single points without a core hole and with each, in VASP, from a semilocal warm-up, 4 runs (216 to 217 atoms): 562 to 3,205 s each on 16 vCPUs (AMD EPYC, Intel Xeon).", "HSE06 single point without a core hole, in VASP, from a semilocal warm-up, 3 runs (216 to 217 atoms): 1,343 to 1,732 s each on 16 vCPUs (AMD EPYC).", "HSE06 single point with a core hole, in VASP, from a semilocal warm-up, 3 runs (216 to 217 atoms): 1,267 to 1,515 s each on 16 vCPUs (AMD EPYC).", "PBEsol single points without a core hole and with each, in VASP, from a semilocal warm-up, 3 runs (216 to 217 atoms): 415 to 1,207 s each on 16 vCPUs (AMD EPYC).", "PBEsol single point without a core hole, in VASP, from a semilocal warm-up (216 atoms): 205 s on 16 vCPUs (AMD EPYC)."]}